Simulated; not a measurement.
{"formula": "Sr6Y2Ga4O15", "space_group": "C2", "property": "point defect", "of": {"defect": "Mg on Ga's site", "site": ["Ga", "4c", 0.1898, 0.0695, 0.7585]}, "method": {"name": "HSE06 supercell at one k-point, with the atoms held where r²SCAN left them after a search in PBEsol, and corrected for its size", "program": "VASP 6.6.1, with our DFT code for the band gap and the permittivities, and pydefect 0.10.1 for the correction"}, "notes": ["This Mg has no valence electron left to give once the defect's charge is −1, so at +1 the further holes are on the host's atoms. Only the nearest neighbours are listed, so longer bonds may be left out.", "The remaining notes are on the crystal's structure and ground state.", "The gap in r²SCAN is typically 20 to 30% too narrow, by our tests."], "caution": "Some of these results are doubtful; see the notes after them.", "structure": {"cell": {"a": 17.705, "b": 5.808, "c": 7.825, "beta": 90.61}, "sites": [["Sr", "2a", 0, 0, 0], ["Sr", "2b", 0, 0.9406, 0.5], ["Sr", "4c", 0.1581, 0.5839, 0.97], ["Sr", "4c", 0.1764, 0.562, 0.503], ["Y", "4c", 0.1569, 0.0553, 0.2458], ["Ga", "4c", 0.0124, 0.51, 0.2348], ["Ga", "4c", 0.1898, 0.0695, 0.7585], ["O", "2a", 0, 0.5402, 0], ["O", "4c", 0.0404, 0.2116, 0.2696], ["O", "4c", 0.0738, 0.6372, 0.6862], ["O", "4c", 0.0919, 0.718, 0.2659], ["O", "4c", 0.1356, 0.0378, 0.9558], ["O", "4c", 0.1631, 0.0563, 0.5302], ["O", "4c", 0.2331, 0.3515, 0.2222], ["O", "4c", 0.2378, 0.3517, 0.7705]], "relaxed_in": "r²SCAN", "starting_structure": "a guess, made by putting other elements into another crystal's structure, and relaxing or resizing it with learned potentials"}, "values": {"host_band_gap_eV": 5.23, "stable_charges": [2, 1, -1], "transition_levels": [{"charges": "+2/+1", "above_valence_band_eV": 0.64, "below_conduction_band_eV": 4.59}, {"charges": "+1/-1", "above_valence_band_eV": 0.99, "below_conduction_band_eV": 4.24}]}, "ground_state": {"method": "r²SCAN", "program": "our DFT code", "energy_above_hull_meV_per_atom": 0, "magnetic_order": "none"}, "notes_on_the_results": {"notes": ["Charges from +3 to −1 were calculated, in a supercell of 81 atoms whose images lie 9.7 Å apart. There, at one mean-value k-point, away from Γ, VASP relaxed 20 defect structures with PBEsol, and then, with r²SCAN, the best at each charge that the defect held. A relaxation stops, often at its first step in the second functional, once it is predicted to gain under 4 meV more in the first or 8 meV in the second, and that gain is counted. One that runs out of steps may have up to 50 meV left. The size correction (after Kumagai and Oba) uses a static permittivity of 14 to 26 by axis. Of two sites it is on the one that is lowest at a charge of −1, by 0.19 eV in PBEsol. Its other charges were started only there, and on another site its levels may differ.", "VASP then ran HSE06 on four of the defect's structures and on the perfect cell, with the atoms held. Those are the states that were stable in r²SCAN or might become so, and the hybrid hasn't tested any other charge. The valence-band top is the perfect cell's highest level, moved by r²SCAN's step from its k-point to the true top, and the gap of 5.2 eV is HSE06's by our DFT code.", "As the Fermi level rises through the gap, the defect's charge goes from +2 to +1, then −1. (+2/+1) lies 0.64 eV above the valence-band top and 4.59 eV below the conduction-band bottom. (+1/−1) lies 0.99 eV above the valence-band top and 4.24 eV below the conduction-band bottom. It takes more than one electron at once (negative U), and there the charge 0 lies 0.14 eV higher.", "Counting from the valence-band top, the study from r²SCAN's energies, in the same gap, has (+2/+1) at 0.81 eV; (+1/0) at 0.82 eV; (0/−1) at 1.04 eV.", "At a charge of −1, it has 4 O at 1.92 to 1.97 Å, where Ga had 4 O at 1.84 to 1.87 Å. At a charge of +1, it has 5 O at 1.89 to 2.27 Å, where Ga had 4 O at 1.84 to 1.87 Å, and lies 0.6 Å off the site, and one O atom has moved 1.1 Å off its site, and two O have formed a bond of 1.52 Å. At a charge of +2, with one unpaired electron and 85% of the atoms' spin on two O, it has 5 O at 1.88 to 2.07 Å, where Ga had 4 O at 1.84 to 1.87 Å, and lies 0.8 Å off the site, and one O atom has moved 1.4 Å off its site, and two O have formed a bond of 1.46 Å.", "In the study in r²SCAN, the last hole at a charge of +2 is bound hardly more deeply, if at all, than one that traps itself in the perfect crystal, which gains 1.14 eV with its self-interaction avoided. So it may belong or pass to the host, and that charge may not be stable. HSE06 often makes so wide a gap too narrow, by a few tenths of an eV or, in the widest, by over 2 eV, so levels may lie further from one edge or both than is given, and one just inside the true gap may be missed."], "on_the_method": {"known_error": "Only two deep acceptors' levels were checked, which were 0.06 and 0.13 eV deeper than measured."}}, "run_times": {"this_property": ["Our DFT code, r²SCAN single point (27 atoms, 24 k-points): 29 s on 4 vCPUs (AMD EPYC).", "Our DFT code, HSE06 single point with band energies (27 atoms, 15 k-points, bands at 2 k-points): 1.8 min on 16 vCPUs (AMD EPYC).", "Our DFT code, r²SCAN single point with band energies (27 atoms, 50 k-points, bands at 4 k-points): 13 s on 16 vCPUs (AMD EPYC).", "Our DFT code, r²SCAN DFPT Γ-point phonons, permittivity and Born charges with their ground state (27 atoms, 24 k-points, further k-points of its own for the field's response): 2.1 min on 16 vCPUs (AMD EPYC).", "pydefect, finite-size charge corrections, 24 runs: 2 to 6 s each on 4 vCPUs, summing to 62 s.", "Its runs, timed or not, include those on the perfect crystal, and the semilocal search for the defect's structures."]}}